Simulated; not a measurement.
{"formula": "MgSe2", "space_group": "Pa-3", "property": "point defect", "of": {"defect": "F on Se's site"}, "method": {"name": "r²SCAN supercell at one k-point, searched from several starting structures in PBEsol, corrected for its size, and set against HSE06's band edges", "program": "VASP 6.6.1, with our DFT code for the band edges and the permittivity, and pydefect 0.10.1 for the correction", "known_error": "Twenty donors' levels were 0.15 eV from measured ones on average, but the seven deeper than 0.1 eV were 0.4 off and the worst 1.4, and localised holes were up to 0.8 eV too deep; formation energies were 0.5 eV off for Schottky and Frenkel pairs, nearly all in halides, and a like calculation of neutral oxygen vacancies was 0.8 eV off."}, "notes": ["Charges from +1 to −1 were calculated, in a supercell of 48 atoms whose images lie 11.2 Å apart. There, at one mean-value k-point, away from Γ, VASP relaxed ten defect structures with PBEsol, and then, with r²SCAN, the best at each charge that the defect held. A relaxation stops, often at its first step in the second functional, once it is predicted to gain under 4 meV more in the first or 8 meV in the second, and that gain is counted. One that runs out of steps may have up to 50 meV left. The size correction (after Kumagai and Oba) uses a static permittivity of 10.1.", "F₂ is taken as no richer than at 1000 K and 1 bar, and all else is at 0 K.", "The remaining notes are on the crystal's structure and ground state.", "The gap in r²SCAN is typically 20 to 30% too narrow, by our tests."], "caution": "Some of these results are doubtful; see the notes after them.", "structure": {"cell": {"a": 6.473}, "sites": [["Mg", "4a", 0, 0, 0], ["Se", "8c", 0.394, 0.394, 0.394]], "relaxed_in": "r²SCAN", "starting_structure": "a calculated one from the Materials Project"}, "values": {"host_band_gap_eV": 2.64, "stable_charges": [0, -1], "further_charges_may_be_stable": true, "transition_levels": [{"charges": "0/-1", "above_valence_band_eV": 0.95, "below_conduction_band_eV": 1.69, "kind": "hole localised at the defect"}], "formation_energy_with_fermi_level_at_valence_band_top_eV": {"0": 1.93, "-1": 2.88}, "formation_energy_with_fermi_level_in_mid_gap_eV": 1.56, "growth_for_these_energies": {"favours_the_defect": "most", "chemical_potentials_from_elements_at_0_K_eV": {"F": -4.26, "Se": 0.0}, "in_equilibrium_with": ["solid MgF₂ from the Materials Project"]}, "unpaired_electrons": {"0": 1, "-1": 0}, "capture_of_a_carrier": {"charge_before": 0, "captures": "electron", "zero_phonon_line_eV": 1.69, "relaxation_energy_eV": 0.42, "mean_phonon_energy_meV": 27, "huang_rhys_factor": 15.6, "classical_barrier_to_nonradiative_capture_eV": 0.95, "emission_peak_if_radiative_eV": 1.26, "emission_width_at_300_K_eV": 0.36}}, "ground_state": {"method": "r²SCAN", "program": "our DFT code", "energy_above_hull_meV_per_atom": 0, "magnetic_order": "none"}, "notes_on_the_results": {"notes": ["Aligned by the mean electrostatic potential, HSE06's valence-band top lies 0.34 eV below r²SCAN's, and its conduction-band bottom 0.23 eV above r²SCAN's, whose gap is 2.08 eV with the supercell's settings. Unless it is said below, a deep level stays put while those edges move, so its depth changes by that edge's shift.", "At the level (0/−1) the hole is localised on a single Se (one with 3 Mg neighbours). Its energy is taken from the orbital that it empties, in the distorted cell with that orbital filled, since r²SCAN would spread it out, and moves with the valence-band top from r²SCAN to HSE06. It isn't known whether the defect can turn positive, since no starting structure put a second hole into the first one's distortion.", "At a charge of −1, it has 2 Mg at 1.95 Å, where Se had 1 Se at 2.38 Å and 3 Mg at 2.73 Å (of which 1 Mg is now 3.35 Å away and 1 Se is now 3.04 Å away), and lies 0.9 Å off the site. At a charge of 0 the defect has the localised hole. 73% of its orbital is on one Se. The Se's 3 bonds to Mg, of 2.58 Å, lengthen by 0.08 Å. The Se moves 0.25 Å relative to those neighbours.", "At a charge of 0 the defect can capture an electron from the conduction-band bottom, which frees 1.69 eV. The atoms then move, by 3.1 amu^½ Å in mass-weighted distance, and give 0.42 eV to phonons, so the emission peaks at 1.26 eV. Of that relaxation, 0.13 eV is the correction for the cell's size, mostly for the ions' polarisation beyond it. The motion and its forces are only those within the cell. By the forces that set off that motion, the phonons' mean energy is 27 meV, and so the Huang–Rhys factor is 16. That makes the band 0.25 eV wide at half its height in the cold, and 0.36 eV at 300 K. The two states' parabolas cross 0.95 eV up, which is the classical barrier to capture without light. Any error in HSE06's gap passes into these energies. Stiff modes rule the phonons' mean energy, so the Huang–Rhys factor is a lower bound. The electron is taken from its band's edge, though by this method it first traps itself in this crystal, by 0.68 eV, which would lower the zero-phonon line by as much. In our tests in GaN, this method's emission peaks were 0.15 to 0.9 eV too low.", "Only the nearest neighbours are listed, so longer bonds may be left out. HSE06 often makes so wide a gap too narrow, by a few tenths of an eV or, in the widest, by over 2 eV, so levels may lie further from one edge or both than is given, and one just inside the true gap may be missed. The edges' error also passes into the formation energies of charged states, and of those with a shallow or localised carrier."]}, "run_times": {"this_property": ["Our DFT code, r²SCAN single point (12 atoms, 32 k-points): 5 s on 4 vCPUs (AMD EPYC).", "Our DFT code, HSE06 single point with band energies (12 atoms, 32 k-points, bands at 2 k-points): 33 s on 16 vCPUs (AMD EPYC).", "Our DFT code, r²SCAN single point with band energies (12 atoms, 5×5×5 k-mesh, bands at 4 k-points): 9 s on 4 vCPUs (AMD EPYC).", "Our DFT code, r²SCAN DFPT Γ-point phonons, permittivity and Born charges with their ground state (12 atoms, 54 k-points, further k-points of its own for the field's response): 22 s on 16 vCPUs (AMD EPYC).", "pydefect, finite-size charge corrections, 17 runs: 1 to 3 s each on 4 vCPUs (AMD EPYC), summing to 31 s.", "Its runs, timed or not, include those on the perfect crystal, and any on an element, but not those behind its hull of competing phases."]}}